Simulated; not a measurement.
{"formula": "NaHf2(AsO4)3", "space_group": "R-3c", "property": "Bader charges", "method": {"name": "r²SCAN, with Bader's analysis of the density", "program": "our DFT code", "known_error": "In our tests on over 100 crystals, our DFT code's and VASP's mean charges of an element differed by 0.01 e in the median, and by about 0.3 e at most, in perchlorates, where our DFT code's match a calculation with all the electrons."}, "notes": ["A Bader charge is not an oxidation state: in a salt it's usually smaller, and in an alloy it also counts how the atoms share the space.", "Our own script averages the atoms' charges, and gives any maximum of the density on a bond between two like atoms of a non-metal or metalloid to those atoms.", "The values leave out spin–orbit coupling.", "The remaining notes are on the crystal's structure and ground state.", "The gap in r²SCAN is typically 20 to 30% too narrow, by our tests."], "structure": {"cell": {"a": 9.168, "c": 22.932}, "sites": [["Na", "6b", 0, 0, 0], ["Hf", "12c", 0, 0, 0.1426], ["As", "18e", 0.2909, 0, 0.25], ["O", "36f", 0.0111, 0.1923, 0.1902], ["O", "36f", 0.0227, 0.1838, 0.9166]], "relaxed_in": "r²SCAN", "starting_structure": "a calculated one from the Materials Cloud three-dimensional crystals database, as copied in the data set Massive Atomic Diversity"}, "values": {"mean_charges_e": {"Na": 0.91, "Hf": 2.83, "As": 2.94, "O": -1.28}, "mean_basin_volumes_Å3": {"Na": 9.8, "Hf": 9.9, "As": 7.7, "O": 17.7}}, "ground_state": {"method": "r²SCAN", "program": "our DFT code", "energy_above_hull_meV_per_atom": 0, "magnetic_order": "none"}, "notes_on_the_results": {"notes": ["The basins leave out 5% of the cell, where the density is under 0.001 electrons per bohr³."]}, "run_times": {"this_property": ["Our DFT code, r²SCAN single point with Bader charges (36 atoms, 4×4×4 k-mesh): 18 s on 16 vCPUs (AMD EPYC)."]}}